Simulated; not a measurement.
{"formula": "YRhZnGe2", "space_group": "I-4m2", "property": "optical response and colour of a metal", "method": {"name": "r²SCAN", "program": "dft", "known_error": "In our tests on 21 metals, its reflectance near 633 nm missed the measured one by 4 percentage points in the median, but by 19 to 28 in copper, TiN and AuAl₂, and in an earlier test by 38 in VN."}, "notes": ["The spectrum is that of independent particles, without local fields or spin–orbit coupling. The free electrons' damping isn't calculated, but taken as 0.1 eV. The transitions between bands are smeared by 0.1 eV, and their lifetimes, which would smooth peaks and dips, are left out.", "A reflectance is a flat surface's at normal incidence, and the colour is that of its mirror reflection in daylight. They and ε are means over polarisations. The film is free-standing and has that mean ε, and the sunlight is AM1.5G. The sphere is far smaller than the wavelength, and a value for a range is a mean over photon energy.", "The lowest plasmon is taken as the first energy at which ε₁ rises through zero with an ε₂ under 2, or under 5 if that zero is sharp. The strongest peak of energy loss can lie far higher. Over 8 eV ε₁ often grazes zero, so the plasmon can be many eV wide, and another zero could have counted. Its energy hasn't been tested against measurement."], "structure": {"cell": {"a": 4.027, "c": 10.8}, "sites": [["Y", "2a", 0, 0, 0], ["Rh", "2c", 0, 0.5, 0.25], ["Zn", "2d", 0, 0.5, 0.75], ["Ge", "4e", 0, 0, 0.3861]], "relaxed_in": "r²SCAN", "starting_structure": "a calculated one from the Alexandria database"}, "values": {"unscreened_plasma_energy_of_free_electrons_eV": 3.86, "least_unscreened_plasma_energy_over_polarisations_eV": 3.73, "polarisation_of_plasmon_and_onset": "none, as they are those of the mean ε", "lowest_plasmon_eV": 15.97, "interband_onset_eV": null, "reflectance_percent": {"450 nm": 45, "550 nm": 48, "633 nm": 54, "650 nm": 55}, "permittivity_at_633_nm": {"ε1": -0.86, "ε2": 20}, "interband_ε2": {"0.5 eV": 28, "0.75 eV": 32, "1 eV": 34, "1.25 eV": 30, "1.5 eV": 21, "2 eV": 19, "3 eV": 13, "5 eV": 10}, "plasmonic_quality_−ε1/ε2_at_633_nm": 0.04, "colour_CIELAB": {"L*": 75, "a*": 4, "b*": 5, "C*": 6}, "sunlight_absorbed_by_an_opaque_piece_percent": 46, "daylight_through_a_10_nm_film_percent": 29, "width_of_hyperbolic_range_eV": 0.0, "absorption_of_a_small_sphere_in_water_um2_per_um3": {"400 to 700 nm": 16, "700 to 1350 nm": 5.3}, "mean_interband_ε2_from_800_to_2500_nm": 29}, "ground_state": {"method": "r²SCAN", "program": "dft", "energy_above_hull_meV_per_atom": 33, "magnetic_order": "none"}, "notes_on_the_results": {"notes": ["The free electrons' plasma energy is 3.86 eV (3.7 across c and 4.1 along c). The mean ε₁ first rises through zero at 0.64 eV, but with an ε₂ of 35 that is too damped to count as a plasmon. The lowest zero that is sharp, or has little loss, is the plasmon at 15.97 eV.", "Up to 8 eV, the mean ε₂ of the transitions between bands has a local peak of 34 at 0.9 eV. It is already over 1 at 0.3 eV, the lowest energy that is looked at, so no onset is given. A clear window, in which it stays under 1 just above the plasmon, is looked for only where the plasmon lies under 5 eV.", "At 633 nm, by axis, ε is 1.2 + 19i across c and −4.9 + 20i along c. Depending on the polarisation, it reflects 52% across c and 59% along c, a contrast of 6 points by the unrounded values.", "The absorption of a small sphere of it in water has no strong, clear peak between 0.5 and 5 eV, but rises to 45 μm² per μm³ by 5 eV. The sphere's plasmon needs ε₁ near −3.5 and a small ε₂.", "From 1.64 eV to 2.03 eV, ε₁ is negative for one polarisation and positive for another, and that is the widest of several such stretches. But to count as hyperbolic it has to be larger in size than ε₂ in both, and no such range is 0.05 eV wide. Within that stretch it comes nearest at 1.76 eV, where ε is 3.3 + 21i across c and −4.3 + 27i along c."]}, "run_times": {"this_property": ["r²SCAN single point with independent-particle optics (5 atoms, 800 k-points, 400-point k-mesh for the optics, 72 bands, k·p interpolation between the k-points): 51 s on 4 vCPUs (AMD EPYC)."]}}